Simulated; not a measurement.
{"material": "amorphous SiO₂/largely crystalline HfO₂ with an oxide layer of 50% P and 50% Y", "family": "dipole layers between amorphous silica and largely crystalline hafnia", "design": {"dopant": "P", "codopant": "Y", "share": 50}, "added_cations_1e14_per_cm2": {"P": 3.63, "Y": 3.63}, "method": "Learned potentials made this structure. NEP89 quenched the two films, and PET-MAD relaxed them, and then, with every mass set to 25 u, melted the middle of the stack at 5000 K, held it at 3200 K for 4.5 ps, cooled it to 1400 K in 9 ps and then to 100 K, and relaxed it. r²SCAN at 500 eV (PAW, Γ point, dipole correction) then relaxed it for up to 12 steps, towards 0.12 eV/Å. Atoms tagged 0 stayed where the potentials put them, and those tagged 2 moved as one body. A threshold shift is the vacuum step of a blank, which is the same stack with a layer of HfO₂, less this stack's. In trials with P alone, no chain of bonds joined the silica to the hafnia in 3 of 16 cells. The shift of such a cell is that of two separate faces with the oxide between them, and not of a bonded gate stack.", "check_against_measurements": "This method missed its check: for six elements, differences between mean shifts were 0.32 V off, where 0.25 was allowed and predicting no change gives 0.44. That supports a large change's direction, and not its size. The other quantities are unchecked. No measured shift was compared for P. Measured with Y alone, in other stacks: −0.14 V for 0.1 nm of its oxide, and −0.22 V for 0.7 nm (Zheng et al., IEEE Transactions on Electron Devices, 2022).", "limits": "There is no silicon channel, gate metal or fixed charge, and the layer was put at the interface by hand. The potentials have no explicit long-range electrostatics. PET-MAD's energies favour large dipoles more than r²SCAN's do, so it probably exaggerates differences between layers. The slab's free faces can set its gap.", "note": "This is one small glass. Its step scatters by about 0.8 V from glass to glass, so only the mean of many is a prediction. A state's shares are as the DFT code divides it among the atoms, and another division would give other shares.", "caution": "Some of these results are doubtful; see the notes after them.", "zero_of_the_shifts": "The blank only adds HfO₂ to HfO₂, which should shift nothing, yet its vacuum step lies 0.26 ± 0.05 V from that of the stack with no layer, for an unknown cause. So the zero of these shifts is unsure by about that much, and those from the blank were mostly more negative than the measured ones.", "threshold_shift_of_all_cells_V": {"mean": -0.352, "standard_error": 0.103, "cells": 126, "mean_from_the_stack_with_no_layer": -0.091}, "r2SCAN": {"vacuum_step_hafnia_less_silica_eV": -1.061, "slab_gap_eV": 4.321, "highest_filled_state_shares": {"O": 0.95, "Si": 0.01, "Hf": 0.01, "Y": 0.01, "P": 0.01}, "lowest_empty_state_shares": {"O": 0.4, "Si": 0.0, "Hf": 0.6, "Y": 0.0, "P": 0.0}, "threshold_shift_V": -0.483, "largest_force_left_eV_per_angstrom": 3.225, "dopants": {"P": {"effective_coordination_number": 3.89, "oxygen_bond_angstrom": 1.551, "share_of_its_oxygens_on_Si": 0.19, "share_of_its_oxygens_on_Hf": 0.38}, "Y": {"effective_coordination_number": 5.37, "oxygen_bond_angstrom": 2.292, "share_of_its_oxygens_on_Si": 0.24, "share_of_its_oxygens_on_Hf": 0.52}}, "Si_O_Si_bridges": 44, "oxygens_on_one_Si": 8, "O_O_bonds": 0}, "structure_from_the_learned_potentials": {"cell_angstrom": [10.5, 10.5, 30.0], "elements": "O Si Si Si O O O Si O O O O O O O Si O O Si Si O O Si O O Si O O Si O Si O Si O Si O O O Si O O O O O Si Si O O O Si O O O O Si O O Si O O O O O Si O Si O Si Si Si O O O O O Hf O Hf O O Hf Hf Hf Hf Hf O O O Hf O O O O Hf O Hf O O O O O O O O O O O O O Hf O Hf Hf O Hf Hf O O O O Hf Hf O O O Hf O O Hf O Hf Hf Hf O O O Hf O O O O Hf O O O O O O O Y O O P P Y Y P O Y P O O O O O O O O", "tags": "111010100110101011000100100011101000011111101111011010101000010100111010111121111111212121222221221212221222122122211111211122211122221122122121111111111111111111111111", "positions_angstrom": [[10.098, 5.25, 14.835], [6.005, 9.296, 10.554], [3.626, 6.448, 13.649], [6.634, 8.382, 7.674], [10.378, 2.49, 18.789], [3.826, 2.789, 8.989], [8.594, 7.184, 10.841], [9.465, 2.589, 8.442], [0.504, 2.255, 7.978], [7.47, 6.608, 13.455], [0.033, 8.902, 10.536], [0.215, 10.23, 7.935], [4.46, 8.841, 10.461], [9.564, 5.928, 6.254], [5.905, 0.347, 10.953], [0.152, 10.073, 6.3], [1.958, 3.858, 14.717], [6.307, 2.779, 10.597], [8.408, 1.641, 6.005], [4.251, 2.934, 7.449], [5.741, 6.997, 7.676], [2.168, 9.457, 11.822], [5.97, 5.375, 7.597], [7.142, 5.053, 6.533], [6.844, 5.134, 11.624], [5.689, 0.572, 6.267], [8.088, 7.968, 7.131], [10.138, 7.206, 8.565], [9.743, 2.178, 11.813], [2.415, 5.731, 12.795], [6.055, 4.356, 10.491], [8.391, 1.663, 7.64], [3.468, 3.422, 10.44], [6.766, 9.087, 9.116], [2.854, 0.858, 6.313], [1.548, 0.157, 5.64], [4.211, 0.313, 5.597], [1.377, 0.729, 10.117], [10.068, 7.377, 10.191], [7.149, 3.95, 13.928], [4.49, 4.651, 10.747], [9.129, 8.398, 13.215], [2.071, 4.23, 10.612], [4.683, 4.481, 7.15], [8.042, 7.742, 12.279], [3.289, 8.325, 11.438], [3.283, 6.673, 15.217], [9.517, 2.447, 10.157], [3.076, 2.492, 6.388], [0.374, 3.787, 14.384], [0.393, 6.182, 10.932], [6.43, 4.784, 9.032], [6.729, 8.568, 11.799], [9.149, 4.119, 8.045], [6.547, 5.291, 13.2], [2.651, 0.53, 7.923], [2.724, 7.034, 10.62], [9.586, 7.378, 7.031], [9.504, 0.503, 5.606], [8.792, 3.213, 5.606], [6.974, 1.133, 5.416], [3.871, 2.18, 11.433], [6.045, 9.573, 6.761], [5.454, 1.757, 11.512], [5.433, 1.809, 7.303], [8.686, 4.574, 6.551], [10.38, 0.674, 12.055], [0.823, 10.145, 11.202], [1.916, 5.755, 11.244], [1.196, 0.878, 8.557], [0.02, 3.248, 12.816], [10.424, 8.464, 6.134], [8.311, 2.603, 20.676], [5.874, 1.968, 13.083], [1.384, 2.472, 20.904], [8.431, 6.485, 19.159], [10.12, 1.139, 22.769], [3.135, 3.858, 20.421], [6.596, 5.652, 19.151], [10.148, 7.602, 19.114], [4.811, 1.243, 19.155], [10.086, 3.793, 20.449], [10.217, 9.025, 20.497], [6.801, 9.415, 20.459], [6.62, 4.918, 24.157], [3.276, 5.213, 18.715], [4.872, 8.87, 24.522], [3.133, 10.452, 18.752], [4.872, 7.502, 23.051], [6.667, 0.495, 19.169], [3.116, 3.667, 22.571], [6.62, 6.385, 22.763], [10.124, 3.667, 22.574], [10.12, 4.916, 24.16], [3.118, 1.138, 22.766], [1.487, 1.257, 19.207], [4.868, 3.62, 24.522], [1.373, 8.866, 24.523], [7.01, 8.296, 18.609], [10.119, 6.386, 22.767], [4.859, 10.227, 20.627], [1.372, 3.62, 24.534], [1.37, 0.809, 24.584], [8.37, 0.813, 24.583], [4.752, 2.409, 20.918], [8.367, 6.064, 24.581], [6.627, 3.665, 22.574], [4.871, 0.811, 24.576], [4.907, 7.758, 20.843], [4.871, 2.252, 23.05], [6.628, 8.915, 22.568], [9.771, 4.486, 16.822], [1.37, 7.501, 23.048], [1.369, 6.063, 24.581], [8.371, 7.503, 23.049], [1.328, 6.361, 18.91], [5.506, 1.769, 17.105], [9.915, 5.061, 18.872], [10.201, 2.93, 15.613], [1.454, 7.752, 20.932], [10.12, 10.163, 24.154], [3.127, 9.115, 20.455], [8.622, 6.142, 17.045], [8.437, 5.128, 20.782], [3.122, 6.387, 22.767], [6.623, 10.166, 24.153], [10.122, 8.916, 22.567], [1.36, 10.301, 20.609], [6.68, 4.096, 20.558], [8.28, 7.841, 20.879], [1.37, 2.254, 23.058], [8.372, 2.256, 23.056], [3.12, 10.163, 24.153], [8.376, 3.621, 24.532], [3.039, 2.517, 18.851], [1.381, 5.002, 20.454], [3.119, 4.915, 24.158], [6.624, 1.137, 22.763], [8.694, 10.317, 20.357], [4.872, 6.063, 24.584], [8.374, 8.87, 24.524], [4.766, 6.434, 19.324], [3.12, 8.915, 22.566], [4.792, 5.01, 20.821], [5.331, 9.595, 17.179], [9.769, 9.25, 16.126], [1.672, 10.272, 16.342], [7.098, 8.2, 16.031], [1.168, 5.272, 17.182], [3.302, 8.747, 16.856], [5.891, 3.188, 18.901], [3.081, 7.742, 18.911], [6.162, 3.136, 17.322], [6.212, 8.35, 17.219], [8.554, 1.258, 18.594], [3.115, 4.691, 16.282], [0.51, 9.474, 16.939], [4.997, 5.517, 13.594], [8.98, 7.376, 15.164], [7.279, 2.369, 13.696], [7.735, 3.174, 17.31], [8.222, 2.17, 12.452], [5.159, 7.193, 17.356], [3.903, 7.857, 12.878], [7.618, 1.653, 14.908], [1.189, 8.102, 17.258], [0.07, 10.271, 18.275], [5.419, 4.239, 16.603]]}, "structure_after_r2SCAN": {"cell_angstrom": [10.5, 10.5, 30.0], "elements": "O Si Si Si O O O Si O O O O O O O Si O O Si Si O O Si O O Si O O Si O Si O Si O Si O O O Si O O O O O Si Si O O O Si O O O O Si O O Si O O O O O Si O Si O Si Si Si O O O O O Hf O Hf O O Hf Hf Hf Hf Hf O O O Hf O O O O Hf O Hf O O O O O O O O O O O O O Hf O Hf Hf O Hf Hf O O O O Hf Hf O O O Hf O O Hf O Hf Hf Hf O O O Hf O O O O Hf O O O O O O O Y O O P P Y Y P O Y P O O O O O O O O", "tags": "111010100110101011000100100011101000011111101111011010101000010100111010111121111111212121222221221212221222122122211111211122211122221122122121111111111111111111111111", "positions_angstrom": [[10.153, 4.931, 14.568], [6.022, 9.236, 10.572], [3.598, 6.235, 13.517], [6.634, 8.382, 7.674], [10.215, 1.41, 18.452], [3.826, 2.789, 8.989], [8.538, 7.149, 10.798], [9.465, 2.589, 8.442], [0.504, 2.255, 7.978], [7.447, 6.496, 13.388], [0.04, 8.829, 10.526], [0.215, 10.23, 7.935], [4.524, 8.637, 10.473], [9.564, 5.928, 6.254], [5.743, 0.269, 10.96], [0.152, 10.073, 6.3], [2.023, 3.501, 14.366], [6.201, 2.678, 10.475], [8.408, 1.641, 6.005], [4.251, 2.934, 7.449], [5.741, 6.997, 7.676], [2.198, 9.398, 11.767], [5.97, 5.375, 7.597], [7.142, 5.053, 6.533], [6.879, 4.947, 11.603], [5.689, 0.572, 6.267], [8.088, 7.968, 7.131], [10.138, 7.206, 8.565], [9.69, 2.041, 11.692], [2.389, 5.56, 12.659], [6.023, 4.273, 10.453], [8.391, 1.663, 7.64], [3.421, 3.414, 10.411], [6.766, 9.087, 9.116], [2.854, 0.858, 6.313], [1.548, 0.157, 5.64], [4.211, 0.313, 5.597], [1.368, 0.699, 10.118], [10.022, 7.329, 10.177], [7.19, 3.842, 13.939], [4.468, 4.621, 10.744], [9.242, 8.139, 13.227], [2.023, 4.211, 10.45], [4.683, 4.481, 7.15], [8.063, 7.654, 12.284], [3.277, 8.22, 11.396], [3.162, 6.346, 15.061], [9.444, 2.332, 10.082], [3.076, 2.492, 6.388], [0.442, 3.531, 14.044], [0.314, 6.116, 10.912], [6.43, 4.784, 9.032], [6.821, 8.618, 11.84], [9.149, 4.119, 8.045], [6.567, 5.157, 13.166], [2.651, 0.53, 7.923], [2.645, 6.985, 10.546], [9.586, 7.378, 7.031], [9.504, 0.503, 5.606], [8.792, 3.213, 5.606], [6.974, 1.133, 5.416], [3.771, 2.172, 11.418], [6.045, 9.573, 6.761], [5.344, 1.712, 11.448], [5.433, 1.809, 7.303], [8.686, 4.574, 6.551], [10.294, 0.538, 11.992], [0.827, 10.073, 11.17], [1.842, 5.692, 11.137], [1.196, 0.878, 8.557], [0.08, 3.147, 12.477], [10.424, 8.464, 6.134], [8.185, 1.583, 20.419], [5.813, 2.01, 12.986], [1.278, 1.37, 20.556], [8.348, 5.544, 18.854], [10.008, 0.035, 22.396], [3.115, 2.734, 20.085], [6.532, 4.657, 18.816], [10.155, 6.642, 18.65], [4.734, 0.148, 18.685], [9.94, 2.685, 20.078], [10.141, 8.049, 20.085], [6.816, 8.547, 20.171], [6.508, 3.814, 23.784], [3.161, 4.188, 18.445], [4.76, 7.766, 24.149], [2.971, 9.401, 18.419], [4.76, 6.398, 22.678], [6.65, -0.348, 18.919], [3.004, 2.564, 22.198], [6.508, 5.282, 22.39], [10.012, 2.564, 22.201], [10.008, 3.813, 23.787], [3.006, 0.035, 22.393], [1.382, 0.243, 18.866], [4.756, 2.517, 24.149], [1.261, 7.763, 24.15], [6.84, 7.388, 18.407], [10.007, 5.283, 22.394], [4.797, 9.109, 20.146], [1.26, 2.516, 24.161], [1.258, -0.294, 24.211], [8.258, -0.291, 24.21], [4.637, 1.285, 20.563], [8.255, 4.961, 24.208], [6.515, 2.562, 22.201], [4.759, -0.293, 24.203], [4.592, 6.624, 20.49], [4.759, 1.148, 22.677], [6.516, 7.811, 22.195], [9.772, 3.924, 16.422], [1.258, 6.398, 22.676], [1.257, 4.959, 24.208], [8.259, 6.4, 22.676], [1.235, 5.247, 18.855], [5.629, 0.759, 16.74], [9.86, 4.085, 18.52], [10.212, 2.53, 15.12], [1.351, 6.62, 20.558], [10.008, 9.06, 23.781], [3.017, 8.058, 20.087], [8.528, 5.476, 16.752], [8.366, 4.111, 20.407], [3.01, 5.284, 22.394], [6.511, 9.063, 23.78], [10.01, 7.812, 22.194], [1.305, 9.227, 20.31], [6.626, 3.025, 20.194], [8.24, 6.853, 20.503], [1.258, 1.15, 22.685], [8.26, 1.152, 22.683], [3.008, 9.059, 23.78], [8.264, 2.518, 24.16], [2.966, 1.434, 18.497], [1.277, 3.827, 20.208], [3.007, 3.812, 23.785], [6.512, 0.034, 22.39], [8.656, 9.36, 19.994], [4.76, 4.96, 24.211], [8.262, 7.766, 24.151], [4.696, 5.376, 18.98], [3.008, 7.811, 22.193], [4.742, 3.935, 20.475], [5.054, 8.684, 17.106], [9.215, 9.54, 16.014], [1.368, 10.083, 16.389], [6.992, 7.629, 15.897], [1.144, 4.651, 16.852], [2.898, 8.062, 16.642], [5.634, 2.224, 18.549], [2.768, 6.762, 18.4], [6.092, 2.2, 17.019], [6.03, 7.494, 17.033], [8.455, 0.18, 17.865], [3.15, 4.207, 15.952], [0.108, 9.195, 16.55], [4.995, 5.355, 13.512], [9.064, 7.066, 15.141], [7.24, 2.278, 13.594], [7.642, 2.358, 17.176], [8.186, 2.118, 12.357], [5.111, 6.248, 17.058], [3.844, 7.69, 12.837], [7.541, 1.434, 14.733], [0.465, 7.713, 16.024], [-0.08, 9.223, 18.188], [5.288, 3.238, 16.259]]}, "notes_on_the_results": {"known_limit": "The melt's height was fixed by an assumed volume for each oxide, mostly near its crystal's, so the added thickness largely repeats that input, and says little about which volumes suit a glass. Also, the blank's own HfO₂ opens about two Si–O–Si bridges a cell, and leaves about four more oxygens on one Si, so a gain in bridges against the blank needn't mean that a layer makes any. "}, "run_times": ["melt and quench of 2 cells with the learned potential PET-MAD, 64 runs (168 atoms): 2,067 to 4,628 s each on 4 vCPUs (AMD EPYC, Intel Xeon).", "r²SCAN relaxation, 128 runs (168 atoms): 126 to 1,154 s each on 16 vCPUs (AMD EPYC, Intel Xeon).", "HSE06 single point, 4 runs (168 atoms): 426 to 1,003 s each on 16 vCPUs (AMD EPYC, Intel Xeon)."]}